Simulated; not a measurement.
{"formula": "Ti2V4C3S3", "space_group": "C2/c", "property": "magnetic ground state among collinear orders", "method": {"name": "r²SCAN", "program": "dft", "known_error": "On metals of V to Ni other than oxides and halides in our tests, it told rightly whether a magnet has a net moment or is an antiferromagnet in 82 of 96, made strong magnets' net moments 14% too large on average, and gave moments to 13 of 22 that have no magnetic order. Its competing phases and elements may have used any of our builds. Put on one zero, their energies agreed within 0.13 meV per atom in nine of ten, but about one magnetic run in fifty ended in another state."}, "notes": ["The moments are spins alone, and a site's is that within a sphere whose radius is about 0.4 of its atom's shortest bond.", "A label such as V1 counts that element's sites, in the structure's order.", "Plain r²SCAN's moments in the antiferromagnetic metals that we tested were about right where the measured ones are large, but 1 to 2 μB too high where those are about 2 μB or less. Plain r²SCAN also gives moments, small or large, to many metals that have no magnetic order."], "caution": "Some of these results are doubtful; see the notes after them.", "structure": {"cell": {"a": 9.486, "b": 5.481, "c": 11.255, "beta": 106.27}, "sites": [["Ti", "8f", 0.0503, 0.0833, 0.8991], ["V", "8f", 0.1145, 0.4185, 0.0922], ["V", "8f", 0.2183, 0.4159, 0.4077], ["C", "4c", 0.25, 0.25, 0], ["C", "8f", 0.0831, 0.2503, 0.5], ["S", "4e", 0, 0.5737, 0.25], ["S", "8f", 0.1715, 0.0886, 0.2497]], "relaxed_in": "r²SCAN", "starting_structure": "a calculated one from the Open Quantum Materials Database"}, "values": {"magnetic_order": "antiferromagnetic", "kind_of_order_is_decided_in_this_method": false, "net_moment_μB_per_formula_unit": 0.0, "site_moments_μB": {"V1": [0.57, -0.57], "V2": [0.57, -0.57]}, "list_of_orders": [{"order": "the ground state's order (spins opposed in all of the V1–V2 pairs at 2.67 Å, all at 3.42 Å, all of the V2–V2 pairs at 4.64 Å, all of the V1–V1 pairs at 4.66 Å, all of the V2–V2 pairs at 4.66 Å and none of the V1–V1 pairs at 5.69 Å)", "energy_meV_per_magnetic_atom": -2.3}, {"order": "spins opposed in all of the V1–V2 pairs at 2.67 Å, none at 3.42 Å, none of the V2–V2 pairs at 4.64 Å, none of the V1–V1 pairs at 4.66 Å, none of the V2–V2 pairs at 4.66 Å and all of the V1–V1 pairs at 5.69 Å", "energy_meV_per_magnetic_atom": -2.3}, {"order": "spins opposed in all of the V1–V2 pairs at 2.67 Å (0.4 μB on only half of the V)", "energy_meV_per_magnetic_atom": -0.9}, {"order": "no moments", "energy_meV_per_magnetic_atom": 0}]}, "ground_state": {"method": "r²SCAN", "program": "dft", "energy_above_hull_meV_per_atom": 68}, "notes_on_the_results": {"notes": ["By their coarse meshes of k-points, the list's energies can be several meV off.", "The magnetic order is undecided, since the lowest states are too close to rank with confidence. The values are for one of them. Spins are opposed in all of the V1–V2 pairs at 2.69 Å and in all of the V2–V2 pairs at 2.70 Å. The spins form alternating (001) layers, 2.0 to 3.4 Å apart. Only some starts reach its moments, and DFT often gives such a metal moments that the real one lacks, so this one's may not be real.", "This is the lowest state found from 55 collinear starts. The list's distances and energies, per V, are from rougher runs with fewer k-points, on the structure relaxed from parallel spins. With the two compared states relaxed and with the full k-points, this state lies 3.8 meV per V below the state without moments."]}}